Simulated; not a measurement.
{"formula": "Pb4ZrTi3O12", "space_group": "I4mm", "property": "point defect", "of": {"defect": "O vacancy", "site": ["O", "4b", 0, 0.5, 0.0734]}, "method": {"name": "r²SCAN supercell at one k-point, searched from several starting structures in PBEsol, corrected for its size, and set against HSE06's band edges", "program": "VASP 6.6.1, with our DFT code for the band edges and the permittivity, and pydefect 0.10.1 for the correction", "known_error": "Seven anion vacancies' levels were 0.6 eV from measured ones on average; formation energies were 0.5 eV off for Schottky and Frenkel pairs, nearly all in halides, and a like calculation of neutral oxygen vacancies was 0.8 eV off."}, "notes": ["Charges from +2 to −2 were calculated, in a supercell of 80 atoms whose images lie 11.1 Å apart. There, at one mean-value k-point, away from Γ, VASP relaxed eleven defect structures with PBEsol, and then, with r²SCAN, the best at each charge that the defect held. A relaxation stops, often at its first step in the second functional, once it is predicted to gain under 4 meV more in the first or 8 meV in the second, and that gain is counted. One that runs out of steps may have up to 50 meV left. The size correction (after Kumagai and Oba) uses a static permittivity of 20 to 99 by axis. Of three sites it is on the one that is lowest at a charge of +2, by 0.43 and 0.49 eV in PBEsol. Its other charges were started only there, and on another site its levels may differ. Of the five sites that O has, only three were calculated.", "In such a compound of Pb and Ti, HSE06's gap may be too wide as well as too narrow, and the levels' depths err with it. The edges' error also passes into the formation energies of charged states, and of those with a shallow or localised carrier.", "The remaining notes are on the crystal's structure and ground state.", "The gap in r²SCAN is typically 20 to 30% too narrow, by our tests."], "structure": {"cell": {"a": 7.869, "c": 8.669}, "sites": [["Pb", "8c", 0.241, 0.241, 0], ["Zr", "2a", 0, 0, 0.2853], ["Ti", "2a", 0, 0, 0.7703], ["Ti", "4b", 0, 0.5, 0.2744], ["O", "2a", 0, 0, 0.0594], ["O", "2a", 0, 0, 0.5675], ["O", "4b", 0, 0.5, 0.0734], ["O", "8d", 0.2482, 0, 0.8185], ["O", "8d", 0.2601, 0, 0.3261]], "relaxed_in": "r²SCAN", "starting_structure": "an ordered model of a disordered alloy, made by putting other elements into a structure from the Materials Project or the Crystallography Open Database and relaxing it with the learned potential PET-OMat"}, "values": {"host_band_gap_eV": 3.33, "stable_charges": [2, 0], "transition_levels": [{"charges": "+2/0", "above_valence_band_eV": 2.77, "below_conduction_band_eV": 0.56}], "formation_energy_with_fermi_level_at_valence_band_top_eV": {"+2": -2.6, "0": 2.95}, "formation_energy_with_fermi_level_in_mid_gap_eV": 0.73, "growth_for_these_energies": {"favours_the_defect": "most", "chemical_potentials_from_elements_at_0_K_eV": {"O": -2.5}, "in_equilibrium_with": ["the phases into which the crystal would decompose, in its place", "elemental Pb", "solid ZrO₂ from the Materials Project", "solid PbTiO₃ from the Materials Project"]}, "opposite_growth": {"chemical_potentials_from_elements_at_0_K_eV": {"O": -1.1}, "in_equilibrium_with": ["the phases into which the crystal would decompose, in its place", "O₂ gas at 1000 K and 1 bar"], "adds_to_formation_energy_eV": 1.4}}, "ground_state": {"method": "r²SCAN", "program": "our DFT code", "energy_above_hull_meV_per_atom": 17, "magnetic_order": "none"}, "notes_on_the_results": {"notes": ["Aligned by the mean electrostatic potential, HSE06's valence-band top lies 0.39 eV below r²SCAN's, and its conduction-band bottom 0.53 eV above r²SCAN's, whose gap is 2.41 eV with the supercell's settings. These values leave out spin–orbit coupling, which narrows the ground state's gap by 0.02 eV. Unless it is said below, a deep level stays put while those edges move, so its depth changes by that edge's shift.", "The level (+2/0) takes more than one electron at once (negative U), and there the charge +1 lies 0.19 eV higher with its electron self-trapped (and its self-interaction taken out).", "At a charge of +2, its nearest Ti (at first 1.74 Å away) moves about 0.7 Å outwards. At a charge of 0, its nearest Ti (at first 1.74 Å away) moves about 0.15 Å outwards.", "These energies put the crystal 17 meV per atom above its competing phases of other formulas, which is within the functional's error, so it is taken as level with them, which narrows the chemical potentials' range or fixes them.", "The following capture's numbers are only for information, and aren't settled, since one of its two states is never stable. At a charge of +1 the defect can capture a hole from the valence-band top, which frees 2.96 eV. The atoms then move, by 3.0 amu^½ Å in mass-weighted distance, and give 0.72 eV to phonons, so the emission peaks at 2.24 eV. Of that relaxation, 0.35 eV is the correction for the cell's size, mostly for the ions' polarisation beyond it. The motion and its forces are only those within the cell. By the forces that set off that motion, the phonons' mean energy is 79 meV, and so the Huang–Rhys factor is 9.1. That makes the band 0.56 eV wide at half its height in the cold, and 0.59 eV at 300 K. The two states' parabolas cross 1.7 eV up, which is the classical barrier to capture without light. Any error in HSE06's gap passes into these energies. This capture is at the level (+2/+1), 2.96 eV above the valence-band top and 0.37 eV below the conduction-band bottom. That isn't among the levels above, since the state at a charge of +1 misses being stable by 0.19 eV where it comes nearest. In that state the electron traps itself. 60% of its orbital is on one Ti, with 25% on another Ti nearby. The first Ti's 5 bonds to O, of 1.85 to 1.98 Å, change by between −0.01 and +0.08 Å.", "With the Fermi level at the valence-band top, the formation energy is 0.36 eV at a charge of +1. By these runs that charge is never stable.", "O₂ is taken as no richer than at 1000 K and 1 bar, and all else is at 0 K. With the Fermi level less than 1.30 eV above the valence-band top its energy is below zero, so it would form until it had pushed the Fermi level back."]}, "run_times": {"this_property": ["Our DFT code, r²SCAN single point (20 atoms, 32 k-points): 10 s on 4 vCPUs (AMD EPYC).", "Our DFT code, HSE06 single point (20 atoms, 32 k-points): 41 s on 16 vCPUs (AMD EPYC).", "Our DFT code, r²SCAN single point with band energies (20 atoms, 4×4×4 k-mesh, bands at 4 k-points): 15 s on 4 vCPUs (AMD EPYC).", "Our DFT code, r²SCAN DFPT Γ-point phonons, permittivity and Born charges with their ground state (20 atoms, 75 k-points, 75-point k-mesh for the density and further k-points of its own for the field's response): 69 s on 16 vCPUs (AMD EPYC).", "Our DFT code, r²SCAN DFPT Γ-point phonons with their ground state (20 atoms, 6×6×6 k-mesh): 2.3 min on 16 vCPUs (AMD EPYC).", "pydefect, finite-size charge corrections, 17 runs: 2 to 4 s each on 4 vCPUs, summing to 41 s.", "Its runs, timed or not, include those on the perfect crystal, and any on an element, but not those behind its hull of competing phases."]}}